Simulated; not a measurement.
{"formula": "BiMo2F11", "space_group": "Ibam", "property": "electric field gradients and quadrupole couplings", "method": {"name": "r²SCAN+U (U = 2.7 eV on Mo)", "program": "dft", "known_error": "In our tests on 74 crystals, none a known magnet or with a U, 83 quadrupole couplings lay typically 10% from the measured ones, but small ones can be far off, and in four salts with nearly degenerate d orbitals Fe's Mössbauer splittings were mostly 1.6 to 3 times too large."}, "notes": ["The gradients are for atoms at rest. Vzz is the tensor's principal value of largest size. A coupling is the size of eQVzz/h, for the isotope's tabulated quadrupole moment Q (Stone, IAEA, INDC(NDS)-0833, 2021, and for Bi arXiv:2503.19488). A site's number counts its element's sites in the structure's order. The gradients are calculated with harder PAW data than usual, which can change the gradients at elements other than Bi by about a tenth.", "Spin–orbit coupling is left out, which can move the gradients at and beside Bi. In our tests it moved some heavy elements' by next to nothing, and Bi's in Bi₂Se₃ by over half.", "The gradients are those of the magnetic state, whose order, uneven filling of the orbitals or slight distortion can give a site a gradient or an asymmetry that the structure's symmetry forbids. Where it makes a site's atoms differ, the largest is given. An NQR line leaves out the hyperfine field of that order, which would split it.", "The remaining notes are on the crystal's structure and ground state.", "The gap in r²SCAN+U may be too narrow, but a U on Mo or W can also open a gap in a crystal that is really a metal.", "r²SCAN+U can choose the wrong magnetic order, or give one to a crystal that really has none."], "caution": "The crystal's structure or ground state is in some doubt; see the notes after the results.", "values": {"sites": {"Bi": {"Vzz_1e21_V_per_m2": -4.4, "asymmetry": 0.1, "Vzz_axis": "along b", "isotope": "209Bi", "quadrupole_coupling_size_MHz": 44.9, "highest_NQR_line_MHz": 7.48}, "Mo": {"Vzz_1e21_V_per_m2": 13.2, "asymmetry": 0.76, "isotope": "95Mo", "quadrupole_coupling_size_MHz": 7.01, "highest_NQR_line_MHz": 1.93}, "F1": {"Vzz_1e21_V_per_m2": 18.0, "asymmetry": 0.15}, "F2": {"Vzz_1e21_V_per_m2": 16.6, "asymmetry": 0.2}, "F3": {"Vzz_1e21_V_per_m2": 13.4, "asymmetry": 0.15}, "F4": {"Vzz_1e21_V_per_m2": 12.8, "asymmetry": 0.31}}}, "structure": {"cell": {"a": 7.585, "b": 9.803, "c": 10.862}, "sites": [["Bi", "4a", 0, 0, 0.25], ["Mo", "8j", 0.1376, 0.3201, 0], ["F", "4d", 0.5, 0, 0], ["F", "8j", 0.1319, 0.7189, 0], ["F", "16k", 0.0985, 0.19, 0.1387], ["F", "16k", 0.2391, 0.0703, 0.3716]], "relaxed_in": "r²SCAN+U (U = 2.7 eV on Mo)", "starting_structure": "a calculated one from the Alexandria database"}, "ground_state": {"method": "r²SCAN+U", "program": "dft", "energy_above_hull_meV_per_atom": 14, "magnetic_order": "antiferromagnetic"}, "notes_on_the_results": {"notes": ["By Löwdin's projections, Bi's p orbital along the axis of Vzz holds 0.39 electrons, and the two across it 0.38 each on average. These counts move charge from anions to cations, so they compare only between sites with like neighbours, and to about 0.03 electron. In our tests an imbalance of under 0.2 electron followed the gradient poorly.", "The remaining notes are on the crystal's structure and ground state.", "The electrons with a U may settle in several states, and this is the lowest that a search found in this cell."]}, "run_times": {"this_property": ["r²SCAN+U single point with electric field gradients (56 atoms, 48 k-points, spin-polarised, 800 eV cutoff): 2.1 min on 16 vCPUs (AMD EPYC).", "r²SCAN+U single point (56 atoms, 48 k-points, spin-polarised): 75 s on 16 vCPUs (AMD EPYC).", "Together these used 54 vCPU-minutes."]}}